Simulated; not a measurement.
{"material": "amorphous SiO₂/largely crystalline HfO₂ with an oxide layer of 50% Ta and 50% Tl", "family": "dipole layers between amorphous silica and largely crystalline hafnia", "design": {"dopant": "Tl", "codopant": "Ta", "share": 50}, "added_cations_1e14_per_cm2": {"Ta": 3.63, "Tl": 3.63}, "method": "Learned potentials made this structure. NEP89 quenched the two films, and PET-MAD relaxed them, and then, with every mass set to 25 u, melted the middle of the stack at 5000 K, held it at 3200 K for 4.5 ps, cooled it to 1400 K in 9 ps and then to 100 K, and relaxed it. r²SCAN at 500 eV (PAW, Γ point, dipole correction) then relaxed it for up to 12 steps, towards 0.12 eV/Å. Atoms tagged 0 stayed where the potentials put them, and those tagged 2 moved as one body. The undoped stacks' and crystalline oxides' values were calculated beforehand in the DFT code, with the same PAW files. A threshold shift is the vacuum step of a blank, which is the same stack with a layer of HfO₂, less this stack's.", "check_against_measurements": "This method missed its check: for six elements, differences between mean shifts were 0.32 V off, where 0.25 was allowed and predicting no change gives 0.44. That supports a large change's direction, and not its size. The other quantities are unchecked. No measured shift was compared for Tl.", "limits": "There is no silicon channel, gate metal or fixed charge, and the layer was put at the interface by hand. The potentials have no explicit long-range electrostatics. PET-MAD's energies favour large dipoles more than r²SCAN's do, so it probably exaggerates differences between layers. The slab's free faces can set its gap. The melt's height is fixed by an assumed volume for each oxide, which the added thickness mostly repeats.", "note": "This is one small glass. Its step scatters from glass to glass by 0.6 to 1.2 V, depending on the layer, so only the mean of many is a prediction. A state's shares are as the DFT code divides it among the atoms, and another division would give other shares.", "zero_of_the_shifts": "The blank only adds HfO₂ to HfO₂, which should shift nothing, yet its vacuum step lies 0.26 ± 0.05 V from that of the stack with no layer, for an unknown cause. So the zero of these shifts is unsure by about that much, and those from the blank were mostly more negative than the measured ones.", "threshold_shift_of_all_cells_V": {"mean": -0.627, "standard_error": 0.073, "cells": 128, "mean_from_the_stack_with_no_layer": -0.362}, "r2SCAN": {"vacuum_step_hafnia_less_silica_eV": -0.692, "slab_gap_eV": 3.326, "highest_filled_state_shares": {"O": 0.59, "Si": 0.02, "Hf": 0.01, "Tl": 0.37, "Ta": 0.02}, "lowest_empty_state_shares": {"O": 0.32, "Si": 0.0, "Hf": 0.07, "Tl": 0.56, "Ta": 0.04}, "threshold_shift_V": -0.69, "largest_force_left_eV_per_angstrom": 0.081, "dopants": {"Ta": {"effective_coordination_number": 5.1, "oxygen_bond_angstrom": 1.949, "share_of_its_oxygens_on_Si": 0.19, "share_of_its_oxygens_on_Hf": 0.5}, "Tl": {"effective_coordination_number": 3.34, "oxygen_bond_angstrom": 2.673, "share_of_its_oxygens_on_Si": 0.23, "share_of_its_oxygens_on_Hf": 0.69}}, "Si_O_Si_bridges": 46, "oxygens_on_one_Si": 4, "O_O_bonds": 0}, "structure_from_the_learned_potentials": {"cell_angstrom": [10.5, 10.5, 30.0], "elements": "O O O O O O O O Si O Si O O O Si O Si O O Si O Si O O Si Si Si O O O Si O O O Si O Si O O O Si O O O O O O O O Si Si Si Si O Si O O O O Si O O Si O Si O Si O O O Si Si Hf O O Hf Hf O O O O Hf O O O O O Hf O Hf O O O O Hf O O Hf O Hf O Hf O O O O O O Hf O O O O Hf Hf Hf O Hf O O Hf O O O Hf O Hf O O O Hf Hf O O Hf O Hf O O O Hf O Hf O O O O Tl O Ta O O O O Ta O Ta O O O Tl Tl Tl Ta", "tags": "00101010110110110010100000011110010101010110100010100010111100111010101121212222121221211112112121121212221122221211212211212212212211211112121111111111111111111111", "positions_angstrom": [[5.346, 7.885, 5.787], [6.791, 5.822, 6.188], [6.146, 0.627, 10.411], [0.037, 2.566, 7.003], [6.357, 6.281, 12.286], [3.437, 4.273, 8.422], [8.786, 5.459, 12.43], [1.665, 0.792, 6.035], [3.824, 8.839, 11.646], [8.637, 10.378, 10.365], [1.586, 2.216, 6.797], [7.346, 4.77, 10.347], [0.286, 9.033, 10.722], [2.336, 8.826, 7.533], [7.223, 10.227, 9.618], [1.826, 3.266, 10.374], [7.77, 0.373, 6.636], [4.191, 5.452, 6.164], [6.968, 3.603, 12.808], [1.474, 7.513, 8.01], [5.152, 1.792, 12.506], [8.383, 5.905, 6.457], [7.542, 0.557, 8.231], [5.347, 9.317, 7.984], [9.937, 8.491, 6.247], [5.214, 8.133, 9.098], [2.143, 9.734, 6.172], [0.186, 3.781, 12.223], [5.994, 7.017, 14.776], [4.134, 8.085, 10.237], [9.975, 10.334, 11.228], [5.153, 6.782, 8.183], [8.458, 3.424, 8.323], [2.086, 2.226, 12.892], [2.932, 2.97, 9.237], [3.775, 10.428, 11.351], [5.375, 6.476, 6.586], [7.365, 8.713, 13.264], [8.534, 5.994, 8.082], [2.372, 8.261, 12.023], [9.028, 3.075, 6.825], [7.506, 0.941, 13.511], [9.902, 4.987, 10.022], [8.937, 9.77, 6.337], [0.576, 6.478, 11.846], [9.098, 7.178, 5.71], [3.725, 9.862, 5.731], [1.899, 6.135, 7.23], [4.865, 8.408, 12.774], [8.52, 4.809, 9.193], [6.17, 7.574, 13.305], [2.922, 4.879, 6.991], [5.168, 9.394, 6.355], [10.449, 7.977, 7.702], [8.273, 9.991, 13.678], [0.84, 8.941, 5.468], [6.691, 8.648, 9.758], [0.309, 1.233, 11.153], [9.579, 10.045, 12.748], [1.108, 2.562, 11.648], [6.382, 10.398, 5.922], [2.355, 1.893, 8.184], [1.199, 7.746, 11.034], [4.154, 2.264, 10.051], [6.414, 2.177, 13.437], [8.192, 1.866, 6.128], [4.789, 1.172, 11.058], [2.261, 3.598, 6.199], [1.661, 7.206, 9.581], [8.988, 4.465, 5.973], [10.148, 5.174, 11.608], [7.29, 4.992, 11.982], [3.922, 2.521, 24.107], [1.523, 5.925, 18.859], [2.633, 4.274, 24.477], [5.477, 7.769, 19.168], [1.256, 4.273, 23.007], [0.134, 9.523, 22.71], [7.914, 6.016, 22.516], [7.908, 9.518, 22.516], [6.822, 0.791, 20.884], [3.918, 9.521, 24.107], [9.552, 2.618, 18.797], [5.387, 6.022, 22.709], [5.073, 7.771, 24.528], [6.747, 4.281, 20.805], [2.66, 9.521, 22.524], [5.492, 4.336, 19.047], [0.58, 3.126, 15.422], [0.254, 4.257, 19.325], [4.036, 4.256, 20.52], [7.878, 7.77, 24.468], [6.804, 2.521, 18.887], [4.263, 2.488, 18.611], [1.256, 7.774, 23.009], [9.308, 4.269, 20.737], [2.628, 0.771, 24.478], [2.923, 9.584, 20.459], [1.517, 7.871, 20.657], [3.924, 6.021, 24.105], [9.295, 0.857, 20.602], [6.507, 4.272, 23.002], [4.103, 0.879, 20.653], [10.319, 7.774, 24.532], [5.074, 4.272, 24.529], [2.63, 7.774, 24.48], [0.956, 0.366, 14.595], [1.532, 4.299, 20.903], [9.167, 9.521, 24.099], [2.664, 6.025, 22.523], [0.136, 2.523, 22.711], [5.383, 9.523, 22.712], [4.297, 6.068, 18.822], [9.169, 2.522, 24.1], [5.622, 0.815, 19.219], [0.274, 0.881, 19.168], [5.07, 0.772, 24.531], [2.95, 2.54, 20.368], [7.877, 0.774, 24.464], [10.317, 0.772, 24.528], [0.146, 7.57, 19.011], [9.252, 7.639, 20.545], [7.88, 4.274, 24.477], [4.041, 7.786, 20.634], [6.5, 0.773, 22.999], [7.911, 2.53, 22.516], [8.273, 9.504, 20.409], [0.139, 6.024, 22.716], [10.321, 4.27, 24.53], [1.535, 0.73, 20.846], [1.254, 0.773, 23.006], [9.168, 6.02, 24.102], [9.922, 9.5, 19.15], [1.538, 2.604, 18.941], [6.503, 7.773, 22.998], [6.744, 7.736, 20.845], [2.913, 6.048, 20.349], [5.172, 0.613, 17.107], [2.985, 1.101, 16.226], [2.662, 2.519, 22.525], [8.097, 5.974, 20.373], [5.384, 2.523, 22.711], [8.15, 2.55, 20.403], [10.498, 0.586, 17.123], [2.173, 9.101, 16.038], [9.512, 5.856, 18.752], [4.411, 9.61, 19.041], [0.625, 5.629, 15.206], [5.381, 4.094, 16.995], [3.51, 9.826, 17.174], [10.47, 8.058, 16.982], [3.373, 3.275, 15.254], [4.606, 8.282, 17.066], [2.069, 9.965, 18.576], [0.254, 9.691, 15.994], [5.909, 2.306, 14.972], [4.636, 2.475, 16.413], [8.949, 9.715, 15.149], [6.768, 6.053, 18.839], [6.914, 9.532, 18.928], [7.578, 7.624, 16.517], [3.916, 6.311, 15.734], [8.66, 2.45, 16.356], [1.872, 2.025, 14.801]]}, "structure_after_r2SCAN": {"cell_angstrom": [10.5, 10.5, 30.0], "elements": "O O O O O O O O Si O Si O O O Si O Si O O Si O Si O O Si Si Si O O O Si O O O Si O Si O O O Si O O O O O O O O Si Si Si Si O Si O O O O Si O O Si O Si O Si O O O Si Si Hf O O Hf Hf O O O O Hf O O O O O Hf O Hf O O O O Hf O O Hf O Hf O Hf O O O O O O Hf O O O O Hf Hf Hf O Hf O O Hf O O O Hf O Hf O O O Hf Hf O O Hf O Hf O O O Hf O Hf O O O O Tl O Ta O O O O Ta O Ta O O O Tl Tl Tl Ta", "tags": "00101010110110110010100000011110010101010110100010100010111100111010101121212222121221211112112121121212221122221211212211212212212211211112121111111111111111111111", "positions_angstrom": [[5.346, 7.885, 5.787], [6.791, 5.822, 6.188], [6.126, 0.615, 10.417], [0.037, 2.566, 7.003], [6.357, 6.437, 12.242], [3.437, 4.273, 8.422], [8.74, 5.528, 12.418], [1.665, 0.792, 6.035], [3.8, 8.889, 11.623], [8.632, 10.413, 10.355], [1.586, 2.216, 6.797], [7.324, 4.84, 10.318], [0.296, 9.132, 10.764], [2.336, 8.826, 7.533], [7.217, 10.234, 9.622], [1.812, 3.317, 10.336], [7.77, 0.373, 6.636], [4.191, 5.452, 6.164], [6.86, 3.738, 12.748], [1.474, 7.513, 8.01], [5.098, 1.846, 12.476], [8.383, 5.905, 6.457], [7.542, 0.557, 8.231], [5.347, 9.317, 7.984], [9.937, 8.491, 6.247], [5.214, 8.133, 9.098], [2.143, 9.734, 6.172], [0.154, 3.857, 12.202], [5.963, 7.13, 14.754], [4.13, 8.111, 10.231], [9.956, 10.426, 11.241], [5.153, 6.782, 8.183], [8.458, 3.424, 8.323], [2.104, 2.393, 12.851], [2.932, 2.97, 9.237], [3.722, 10.471, 11.303], [5.375, 6.476, 6.586], [7.323, 8.873, 13.282], [8.534, 5.994, 8.082], [2.365, 8.285, 12.019], [9.028, 3.075, 6.825], [7.417, 1.121, 13.528], [9.888, 5.018, 10.025], [8.937, 9.77, 6.337], [0.507, 6.57, 11.844], [9.098, 7.178, 5.71], [3.725, 9.862, 5.731], [1.899, 6.135, 7.23], [4.846, 8.526, 12.763], [8.52, 4.809, 9.193], [6.154, 7.706, 13.292], [2.922, 4.879, 6.991], [5.168, 9.394, 6.355], [10.449, 7.977, 7.702], [8.198, 10.182, 13.682], [0.84, 8.941, 5.468], [6.698, 8.649, 9.748], [0.283, 1.326, 11.143], [9.509, 10.198, 12.756], [1.088, 2.656, 11.625], [6.382, 10.398, 5.922], [2.355, 1.893, 8.184], [1.17, 7.814, 11.038], [4.163, 2.283, 10.027], [6.31, 2.337, 13.417], [8.192, 1.866, 6.128], [4.77, 1.191, 11.044], [2.261, 3.598, 6.199], [1.632, 7.255, 9.59], [8.988, 4.465, 5.973], [10.106, 5.248, 11.611], [7.241, 5.111, 11.945], [3.744, 3.019, 24.049], [1.348, 6.404, 18.819], [2.454, 4.772, 24.419], [5.301, 8.246, 19.115], [1.078, 4.771, 22.949], [-0.044, 10.021, 22.652], [7.736, 6.514, 22.458], [7.73, 10.016, 22.458], [6.649, 1.277, 20.826], [3.74, 10.019, 24.05], [9.366, 3.11, 18.738], [5.209, 6.52, 22.651], [4.894, 8.269, 24.47], [6.566, 4.777, 20.73], [2.482, 10.019, 22.466], [5.319, 4.81, 18.982], [0.46, 3.534, 15.31], [0.069, 4.744, 19.292], [3.866, 4.727, 20.451], [7.7, 8.268, 24.41], [6.618, 2.992, 18.836], [4.08, 2.964, 18.533], [1.077, 8.272, 22.951], [9.13, 4.755, 20.701], [2.449, 1.269, 24.42], [2.743, 10.064, 20.402], [1.346, 8.361, 20.619], [3.746, 6.519, 24.047], [9.118, 1.354, 20.553], [6.329, 4.77, 22.944], [3.927, 1.362, 20.592], [10.141, 8.272, 24.474], [4.896, 4.77, 24.471], [2.452, 8.272, 24.422], [0.767, 0.777, 14.575], [1.364, 4.785, 20.847], [8.989, 10.019, 24.042], [2.486, 6.523, 22.465], [-0.042, 3.021, 22.653], [5.205, 10.021, 22.654], [4.118, 6.538, 18.752], [8.99, 3.02, 24.042], [5.452, 1.285, 19.174], [0.08, 1.372, 19.118], [4.892, 1.27, 24.473], [2.769, 3.018, 20.307], [7.699, 1.272, 24.407], [10.139, 1.27, 24.471], [-0.024, 8.052, 19.014], [9.073, 8.126, 20.523], [7.702, 4.772, 24.42], [3.864, 8.259, 20.574], [6.322, 1.271, 22.941], [7.732, 3.028, 22.458], [8.094, 9.993, 20.36], [-0.039, 6.522, 22.658], [10.143, 4.768, 24.473], [1.36, 1.215, 20.774], [1.075, 1.271, 22.949], [8.99, 6.518, 24.044], [9.745, 9.983, 19.122], [1.354, 3.091, 18.884], [6.324, 8.271, 22.941], [6.568, 8.222, 20.782], [2.747, 6.519, 20.294], [5.027, 1.059, 17.076], [2.858, 1.504, 16.167], [2.484, 3.017, 22.467], [7.918, 6.465, 20.322], [5.206, 3.021, 22.653], [7.969, 3.04, 20.348], [10.318, 1.036, 17.078], [2.061, 9.512, 15.984], [9.329, 6.344, 18.722], [4.235, 10.074, 18.995], [0.621, 6.086, 15.345], [5.26, 4.534, 16.912], [3.386, 10.252, 17.126], [10.38, 8.48, 16.996], [3.228, 3.7, 15.22], [4.528, 8.74, 17.01], [1.906, 10.416, 18.505], [0.142, 10.105, 15.998], [5.756, 2.599, 14.913], [4.504, 2.905, 16.364], [8.853, 9.974, 15.161], [6.594, 6.541, 18.763], [6.74, 10.011, 18.876], [7.571, 7.78, 16.474], [3.847, 6.687, 15.73], [8.568, 2.902, 16.264], [1.753, 2.4, 14.754]]}, "run_times": ["melt and quench of 2 cells with the learned potential PET-MAD, 64 runs (164 atoms): 2,117 to 5,622 s each on 4 vCPUs (AMD EPYC, Intel Xeon).", "r²SCAN relaxation, 128 runs (164 atoms): 115 to 777 s each on 16 vCPUs (AMD EPYC, Intel Xeon).", "HSE06 single point, 4 runs (164 atoms): 643 to 810 s each on 16 vCPUs (AMD EPYC)."]}